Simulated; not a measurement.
{"formula": "TlMnBr3", "space_group": "Pnma", "property": "effective masses", "method": {"name": "r²SCAN+U+rVV10 without spin–orbit coupling or phonons, as the bare bands' conductivity masses, averaged over each edge's carriers at 300 K", "program": "The DFT code and BoltzTraP2 26.3.1", "known_error": "We have no test on magnets, whose masses depend strongly on the functional and the U."}, "notes": ["A carrier's mass is the harmonic mean over directions.", "The distance to the next band is the least at one k-point, among the states within 0.1 eV of the edge.", "Spin–orbit coupling on its heavy atoms can change the masses markedly.", "The moments are held in their order, which a real crystal may have lost at 300 K. Another order, even of nearly the same energy, can halve or double a heavy mass.", "These masses can depend strongly on the U, and with the same U two codes differed by a quarter in one of our tests. Real carriers in such a crystal may hop as small polarons, which are left out.", "Coordinates of k are in the reciprocal axes of the conventional cell.", "The remaining notes are on the crystal's structure and ground state.", "In our tests on five chlorides and bromides, the gap in r²SCAN with a U was up to 1.5 eV too narrow.", "With spin–orbit coupling a gap in r²SCAN+U+rVV10 is usually too narrow, so it needn't be nearer the real one than the gap without.", "r²SCAN+U+rVV10 can choose the wrong magnetic order, or give one to a crystal that really has none."], "structure": {"cell": {"a": 9.318, "b": 3.995, "c": 15.209}, "sites": [["Tl", "4c", 0.0609, 0.25, 0.1751], ["Mn", "4c", 0.3372, 0.25, 0.9437], ["Br", "4c", 0.2182, 0.25, 0.7892], ["Br", "4c", 0.3296, 0.25, 0.5041], ["Br", "4c", 0.4752, 0.25, 0.103]], "relaxed_in": "r²SCAN+U+rVV10 (U = 1.7 eV on Mn)", "starting_structure": "a calculated one from the Open Quantum Materials Database"}, "values": {"electron_mass_mₑ": 0.62, "electron_masses_by_direction_mₑ": {"along b": 0.36, "along a": 0.51, "along c": 13}, "electron_density_of_states_mass_mₑ": 1.5, "effective_density_of_conduction_states_at_300_K_per_cm3": 4.6e+19, "conduction_bottom_at": "near k = (0, 0.48, 0)", "distance_to_the_next_conduction_band_of_its_spin_eV": 0.0, "hole_mass_mₑ": 1.6, "hole_masses_by_direction_mₑ": {"along b": 0.93, "along a": 2.1, "along c": 2.7}, "hole_density_of_states_mass_mₑ": 1.8, "effective_density_of_valence_states_at_300_K_per_cm3": 5.9e+19, "valence_top_at": "Γ", "distance_to_the_next_valence_band_of_its_spin_eV": 0.01}, "ground_state": {"method": "r²SCAN+U+rVV10", "program": "dft", "energy_above_hull_meV_per_atom": 0, "magnetic_order": "antiferromagnetic"}, "run_times": {"this_property": ["r²SCAN+U+rVV10 single point with band energies, 7 runs (20 atoms, 72 k-points, spin-polarised): from 26 s (bands at 2 k-points) to 3.4 min (bands at 320 k-points) on 16 vCPUs (Intel Xeon), summing to 15 min.", "BoltzTraP2, band interpolation and Boltzmann transport (20 atoms, 14 bands, 712 irreducible k-points): 23 s on 4 vCPUs (AMD EPYC).", "Together these used 4.0 vCPU-hours."]}}